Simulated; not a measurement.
{"formula": "MgSiF6", "space_group": "R-3", "property": "infrared spectrum", "method": {"name": "r²SCAN, from the harmonic vibrations at Γ and the Born charges", "program": "dft", "known_error": "In our tests of r²SCAN on 200 measured infrared and Raman lines of 41 crystals, half of the frequencies were within 1.6% and nine in ten within 7%, soft ones worst, but no intensity was compared with a measurement."}, "notes": ["By symmetry, the optical modes are 3Ag + 3Eg, seen in Raman spectra alone; and 4Au + 4Eu, seen in infrared spectra alone.", "Only a few kinds of bond are examined in naming a mode's motion, so it may also stretch others.", "The lines are at their harmonic, transverse frequencies. Stability away from Γ wasn't calculated. Intensities are areas, averaged over directions and for a mole of the formula as it's written. A relative one has the largest as 100, and is null where symmetry forbids the line. Brackets give the direction of the field that is absorbed. Only the main shares of the kinetic energy are given.", "The remaining notes are on the crystal's structure and ground state.", "The gap of a halide in r²SCAN is typically 25 to 35% too narrow, by our tests."], "structure": {"cell": {"a": 4.945, "c": 12.714}, "sites": [["Mg", "3a", 0, 0, 0], ["Si", "3b", 0, 0, 0.5], ["F", "18f", 0.0287, 0.4235, 0.2434]], "relaxed_in": "r²SCAN", "starting_structure": "a calculated one, made by putting other elements into a structure from the Materials Project or the Crystallography Open Database and relaxing it with the learned potential PET-OMat"}, "values": {"infrared_active_lines": 8, "strongest_line_cm-1": 724, "its_intensity_km_per_mol": 1179, "total_intensity_km_per_mol": 2819, "highest_polar_longitudinal_frequency_cm-1": 863, "lines": [{"frequency_cm-1": 108, "symmetry": "Eg", "relative_intensity": null, "raman_active": true, "kinetic_energy": "F 100%", "motion": "turns SiF₆ groups"}, {"frequency_cm-1": 160, "symmetry": "Ag", "relative_intensity": null, "raman_active": true, "kinetic_energy": "F 100%", "motion": "turns SiF₆ groups"}, {"frequency_cm-1": 256, "symmetry": "Eu (⊥ c)", "relative_intensity": 4, "raman_active": false, "kinetic_energy": "F 94%", "motion": "bends SiF₆ groups"}, {"frequency_cm-1": 263, "symmetry": "Au (∥ c)", "relative_intensity": 7, "raman_active": false, "kinetic_energy": "F 78%, Mg 22%", "motion": "bends SiF₆ groups"}, {"frequency_cm-1": 322, "symmetry": "Eu (⊥ c)", "relative_intensity": 46, "raman_active": false, "kinetic_energy": "Mg 62%, F 35%", "motion": "stretches Mg–F"}, {"frequency_cm-1": 336, "symmetry": "Au (∥ c)", "relative_intensity": 23, "raman_active": false, "kinetic_energy": "F 55%, Mg 43%", "motion": "stretches Mg–F"}, {"frequency_cm-1": 399, "symmetry": "Ag", "relative_intensity": null, "raman_active": true, "kinetic_energy": "F 100%", "motion": "bends SiF₆ groups"}, {"frequency_cm-1": 409, "symmetry": "Eg", "relative_intensity": null, "raman_active": true, "kinetic_energy": "F 100%", "motion": "bends SiF₆ groups"}, {"frequency_cm-1": 507, "symmetry": "Eg", "relative_intensity": null, "raman_active": true, "kinetic_energy": "F 100%", "motion": "stretches Si–F antisymmetrically"}, {"frequency_cm-1": 514, "symmetry": "Au (∥ c)", "relative_intensity": 0, "raman_active": false, "kinetic_energy": "F 52%, Si 27%, Mg 21%", "motion": "bends SiF₆ groups"}, {"frequency_cm-1": 521, "symmetry": "Eu (⊥ c)", "relative_intensity": 8, "raman_active": false, "kinetic_energy": "F 53%, Si 30%, Mg 17%", "motion": "bends SiF₆ groups"}, {"frequency_cm-1": 717, "symmetry": "Ag", "relative_intensity": null, "raman_active": true, "kinetic_energy": "F 100%", "motion": "stretches Si–F symmetrically"}, {"frequency_cm-1": 724, "symmetry": "Eu (⊥ c)", "relative_intensity": 100, "raman_active": false, "kinetic_energy": "Si 50%, F 50%", "motion": "stretches Si–F antisymmetrically"}, {"frequency_cm-1": 728, "symmetry": "Au (∥ c)", "relative_intensity": 51, "raman_active": false, "kinetic_energy": "Si 53%, F 47%", "motion": "stretches Si–F antisymmetrically"}]}, "ground_state": {"method": "r²SCAN", "program": "dft", "energy_above_hull_meV_per_atom": 0, "magnetic_order": "none"}, "notes_on_the_results": {"notes": ["The Born charges, as means over directions and each element's atoms, are 2.14 for Mg, 3.54 for Si and −0.95 for F. A line's dipole needn't follow from the mean Born charges, since their principal values run from −1.47 to −0.67 for F."]}, "run_times": {"this_property": ["r²SCAN DFPT Γ-point phonons, permittivity and Born charges with their ground state (8 atoms, 100 k-points, further k-points of its own for the field's response): 13 s on 16 vCPUs (AMD EPYC)."]}}